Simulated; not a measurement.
{"formula": "Tl4SeS", "space_group": "C2/m", "property": "band gap", "method": {"name": "HSE06, without phonons or spin–orbit coupling, but for the values that name the coupling", "program": "dft", "known_error": "In our tests HSE06 closed several narrow gaps, of up to 0.3 eV, and an optical one of 0.75 eV. A zero can also be false where the real crystal has a lower symmetry."}, "notes": ["The calculation keeps the crystal's symmetry, so it could miss a gap that needs orbitals or charges to order, or atoms to pair."], "structure": {"cell": {"a": 13.64, "b": 4.321, "c": 7.47, "beta": 123.08}, "sites": [["Tl", "4i", 0.1419, 0, 0.4847], ["Tl", "4i", 0.3581, 0, 0.0353], ["Se", "2a", 0, 0, 0], ["S", "2d", 0, 0.5, 0.5]], "relaxed_in": "r²SCAN+rVV10", "starting_structure": "a calculated one from the Alexandria database"}, "values": {"band_gap_eV": 0.0, "band_gap_with_spin_orbit_eV": 0.0}, "ground_state": {"method": "r²SCAN+rVV10", "program": "dft", "energy_above_hull_meV_per_atom": 19, "band_gap_eV": 0.0, "band_gap_with_spin_orbit_eV": 0.0, "magnetic_order": "none"}, "notes_on_the_results": {"notes": ["The valence and conduction bands overlap, by at least 0.35 eV.", "When HSE06 is made self-consistent with spin–orbit coupling, any gap is still under 0.05 eV."]}, "run_times": {"this_property": ["HSE06 single point with band energies (6 atoms, 108 k-points, bands at 5 k-points): 21 s on 16 vCPUs (AMD EPYC).", "HSE06+SOC single point with band energies (6 atoms, 108 k-points, bands at 2 k-points): 3.2 min on 16 vCPUs (AMD EPYC).", "Together these used 57 vCPU-minutes."]}}